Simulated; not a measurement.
{"formula": "TlBi2Cl7", "space_group": "P-1", "property": "spin–orbit splittings at the band edges", "method": {"name": "r²SCAN with spin–orbit coupling", "program": "dft", "known_error": "In our tests on 11 semiconductors with no atom heavier than tellurium, r²SCAN's split-off energies were typically 5% under the measured ones (in Carrier and Wei, arXiv:cond-mat/0403409), while its gaps are usually too narrow, and its spin splittings have had only one test against measurement (Sakano et al., arXiv:1205.3005)."}, "notes": ["The bands, and so the gap, were made self-consistent with spin–orbit coupling, with no atom moved.", "The crystal has an inversion, which with time reversal keeps every level twofold, so no band's spins are split.", "Coordinates of k are in the reciprocal axes of the conventional cell.", "The remaining notes are on the crystal's structure and ground state.", "Without spin–orbit coupling, the gap in r²SCAN+rVV10 of a compound of Pb, Bi or Po can be far wider than the real one, as it is in PbTe and Bi₂Te₃.", "With spin–orbit coupling a gap in r²SCAN+rVV10 is usually too narrow, so it needn't be nearer the real one than the gap without."], "values": {"r²SCAN_gap_without_the_coupling_eV": 3.6, "r²SCAN_gap_with_the_coupling_eV": 2.83, "valence_top_at": "near k = (−0.08, 0.48, 0.06)", "conduction_bottom_at": "Γ", "valence_spin_splitting_meV": 0, "valence_spin_splitting_coefficient_α_eV_Å": 0, "conduction_spin_splitting_meV": 0, "conduction_spin_splitting_coefficient_α_eV_Å": 0}, "structure": {"cell": {"a": 6.844, "b": 8.696, "c": 10.667, "alpha": 75.38, "beta": 72.25, "gamma": 73.34}, "sites": [["Tl", "2i", 0.0748, 0.165, 0.128], ["Bi", "2i", 0.318, 0.6292, 0.1637], ["Bi", "2i", 0.4215, 0.2538, 0.53], ["Cl", "2i", 0.0874, 0.2463, 0.8026], ["Cl", "2i", 0.1738, 0.3479, 0.3612], ["Cl", "2i", 0.2556, 0.4893, 0.9865], ["Cl", "2i", 0.2775, 0.8497, 0.326], ["Cl", "2i", 0.3027, 0.9467, 0.6231], ["Cl", "2i", 0.3595, 0.8708, 0.969], ["Cl", "2i", 0.3527, 0.5462, 0.6485]], "relaxed_in": "r²SCAN+rVV10", "starting_structure": "a calculated one from the Materials Project"}, "ground_state": {"method": "r²SCAN+rVV10", "program": "dft", "energy_above_hull_meV_per_atom": 0, "magnetic_order": "none"}, "notes_on_the_results": {"notes": ["Without the coupling, neither edge is a threefold level that lies clear of the other bands, so no split-off energy is given."]}, "run_times": {"this_property": ["r²SCAN single point (20 atoms, 18 k-points): 13 s on 4 vCPUs (AMD EPYC).", "r²SCAN single point (20 atoms, 72 k-points): 16 s on 16 vCPUs (AMD EPYC).", "r²SCAN single point with band energies, 3 runs (20 atoms, 18 k-points): from 13 s (bands at 45 k-points) to 27 s (bands at 94 k-points) on 16 vCPUs (AMD EPYC), summing to 54 s.", "r²SCAN+SOC single point with band energies (20 atoms, 18 k-points, with a search for the band edges over many further k-points): 30 s on 16 vCPUs (AMD EPYC).", "Together these used 28 vCPU-minutes."]}}